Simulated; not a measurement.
{"title": "Pd dissolved in ScAl", "series": ["Guests in ScAl, on the Al site", "Guests in ScAl, on the Sc site", "Pd in intermetallic compounds, on a host atom's site"], "method": "Plane-wave PAW DFT in our DFT code, in a neutral periodic cell of the ideal crystal, of fixed size, at 0 K, with no zero-point energy or spin–orbit coupling. The learned potential PET-OMat-S 1.0 proposed starting structures, and gives none of the values. r²SCAN relaxed them with quicker settings: a 2×2×2 k-mesh, a smearing of 0.2 eV, coarser grids, larger cores for a host's late metals, and plane waves that fade out around 390 eV. r²SCAN's energies are single points at those structures, on a 5×5×5 mesh (interpolated from a coarser one) with that cutoff at 390 eV and a search for lower electronic and magnetic states, and are extrapolated from a smearing of 0.1 eV to none. PBEsol, RPBE and optB86b-vdW gave single points on the coarse mesh, with spin only where r²SCAN has moments and with those structures stretched to each one's own lattice, and take r²SCAN's correction for the mesh.", "definitions": "A solution energy is that of putting one guest atom in the crystal, and is positive where that costs energy. The guest comes from face-centred cubic Pd. A removed host atom goes to a reservoir at either of two limits. Each is where the host meets that pure element (hexagonal close-packed Sc; face-centred cubic Al) or, if that comes first, where the other element's vacancies cost nothing. Each method has its own limits, which are named as in r²SCAN. These are outer bounds, which ignore antisites, the host's other compounds and any that the guest would form. A relaxation volume is by how much the defect would swell a free crystal, from the cell's pressure. The strain energy is roughly what that swelling would take off the solution energy, and hasn't been taken off. A route's highest saddle includes the making of any vacancy, and so is its activation energy in equilibrium, along its easiest direction. Routes and sites that aren't listed aren't compared, and may be lower.", "known_errors": "These solution energies haven't been checked against measurements. In compounds, activation energies were on average 51% off the measured ones, and 9 of 10 were too high. That misses our mark for the values. In tests, a final mesh 1.6 times as dense moved 9 solution energies by 0.03 eV on average (0.9% of their size, and 0.06 eV at most). Cells of twice the size moved 15 solution energies by 0.05 eV on average (1.4% of their size, and 0.19 eV at most). VASP in our DFT code's place moved 9 solution energies by 0.01 eV on average (0.3% of their size, and 0.03 eV at most).", "doubts": ["Some of these results are doubtful; see the notes after them."], "host": {"name": "ScAl", "structure": "CsCl type", "space_group": "Pm-3m (221)", "r²SCAN lattice constants, Å": [3.371, 3.371, 3.371], "r²SCAN bulk modulus, GPa": 81, "supercell": "108 sites, at least 14.3 Å from their images", "formation energy, eV per atom": {"r²SCAN": -0.49, "PBEsol": -0.47, "RPBE": -0.43, "optB86b-vdW": -0.48}, "r²SCAN mean Bader charges, e": {"Sc": 1.28, "Al": -1.28}, "r²SCAN chemical potentials, in eV from the pure elements'": {"Sc-rich": {"Sc": 0.0, "Al": -0.98}, "Al-rich": {"Sc": -0.98, "Al": 0.0}}}, "sites": {"on the Sc site": {"solution energy, eV": {"against pure Sc": {"r²SCAN": -0.46, "PBEsol": -0.48, "RPBE": -0.57, "optB86b-vdW": -0.44}, "Sc-rich": {"r²SCAN": -0.46, "PBEsol": -0.48, "RPBE": -0.57, "optB86b-vdW": -0.44}, "Al-rich": {"r²SCAN": -1.45, "PBEsol": -1.42, "RPBE": -1.44, "optB86b-vdW": -1.39}}, "agreement": "r²SCAN, PBEsol, RPBE and optB86b-vdW put its value against pure Sc from -0.57 to -0.44 eV, a spread of 28% of r²SCAN's value.", "in r²SCAN": {"guest's nearest atoms' distances, Å": {"Al": [2.67, 2.67, 2.68, 2.68, 2.68, 2.68, 2.69, 2.69], "Sc": [3.38, 3.39, 3.4, 3.41, 3.42, 3.42]}, "guest's Bader charge, e": -2.07, "guest's Bader volume, Å³": 25.3, "guest's moment, μB": 0.0, "relaxation volume, Å³": -7.4, "those distances in the perfect crystal, Å": {"Al": [2.92, 2.92, 2.92, 2.92, 2.92, 2.92, 2.92, 2.92], "Sc": [3.37, 3.37, 3.37, 3.37, 3.37, 3.37]}, "guest's distance from the site, Å": 0.02, "largest move of a host atom, Å": 0.25, "strain energy of the fixed cell, eV": 0.01, "atoms around the guest (x y z from it, Å)": "Al -1.54 -1.54 1.55; Al -1.54 -1.53 -1.56; Al 1.56 -1.53 1.55; Al -1.53 1.57 1.54; Al 1.56 -1.53 -1.55; Al -1.53 1.56 -1.55; Al 1.55 1.56 1.54; Al 1.55 1.56 -1.55; Sc 0.01 -3.38 0.00; Sc -3.39 0.01 -0.01; Sc 0.01 0.02 3.40; Sc 0.01 0.02 -3.41; Sc 3.42 0.01 0.00; Sc 0.01 3.42 0.00"}}, "on the Al site": {"solution energy, eV": {"against pure Al": {"r²SCAN": -0.63, "PBEsol": -0.58, "RPBE": -0.7, "optB86b-vdW": -0.59}, "Sc-rich": {"r²SCAN": -1.61, "PBEsol": -1.51, "RPBE": -1.56, "optB86b-vdW": -1.54}, "Al-rich": {"r²SCAN": -0.63, "PBEsol": -0.58, "RPBE": -0.7, "optB86b-vdW": -0.59}}, "agreement": "r²SCAN, PBEsol, RPBE and optB86b-vdW put its value against pure Al from -0.70 to -0.58 eV, a spread of 19% of r²SCAN's value.", "in r²SCAN": {"guest's nearest atoms' distances, Å": {"Sc": [2.75, 2.75, 2.75, 2.75, 3.06, 3.06, 3.06, 3.06], "Al": [2.96, 3.38, 3.39, 3.39, 3.39]}, "guest's Bader charge, e": -1.84, "guest's Bader volume, Å³": 27.0, "guest's moment, μB": 0.0, "relaxation volume, Å³": 0.7, "those distances in the perfect crystal, Å": {"Sc": [2.92, 2.92, 2.92, 2.92, 2.92, 2.92, 2.92, 2.92], "Al": [3.37, 3.37, 3.37, 3.37, 3.37, 3.37]}, "guest's distance from the site, Å": 0.34, "largest move of a host atom, Å": 0.07, "strain energy of the fixed cell, eV": 0.0, "atoms around the guest (x y z from it, Å)": "Sc 1.69 -1.35 1.70; Sc 1.69 -1.35 -1.70; Sc -1.70 -1.35 1.70; Sc -1.70 -1.35 -1.70; Al -0.01 -2.96 0.00; Sc 1.63 2.00 1.64; Sc 1.63 2.00 -1.64; Sc -1.64 2.00 1.64; Sc -1.64 2.00 -1.64; Al 3.36 0.33 0.00; Al -0.01 0.34 3.37; Al -0.01 0.34 -3.37; Al -3.38 0.33 0.00"}}}, "compared": {"Sc-rich": {"lowest of these sites": {"r²SCAN": "Al site", "PBEsol": "Al site", "RPBE": "Al site", "optB86b-vdW": "Al site"}, "each route's highest saddle over the guest on its lowest site, eV": {"by Sc vacancies": {"r²SCAN": 3.92, "PBEsol": 3.84, "RPBE": 3.37, "optB86b-vdW": 3.7}, "by Al vacancies": {"PBEsol": 3.01, "RPBE": 2.66, "optB86b-vdW": 2.83}}, "lowest of these routes": {"r²SCAN": "by Al vacancies", "PBEsol": "by Al vacancies", "RPBE": "by Al vacancies", "optB86b-vdW": "by Al vacancies"}}, "Al-rich": {"lowest of these sites": {"r²SCAN": "Sc site", "PBEsol": "Sc site", "RPBE": "Sc site", "optB86b-vdW": "Sc site"}, "each route's highest saddle over the guest on its lowest site, eV": {"by Sc vacancies": {"r²SCAN": 1.79, "PBEsol": 1.88, "RPBE": 1.52, "optB86b-vdW": 1.65}, "by Al vacancies": {"r²SCAN": 4.84, "PBEsol": 4.78, "RPBE": 4.26, "optB86b-vdW": 4.58}}, "lowest of these routes": {"r²SCAN": "by Sc vacancies", "PBEsol": "by Sc vacancies", "RPBE": "by Sc vacancies", "optB86b-vdW": "by Sc vacancies"}}}, "notes_on_the_results": {"doubts": ["In r²SCAN the guest and a vacancy on the Sc sites still repel by 0.31 eV when 5.84 Å apart. If that comes from the cell's size, that site's solution, binding and activation energies are off by up to as much.", "The route by Sc vacancies has doubts, which its own record lists.", "The route by Al vacancies has doubts, which its own record lists."]}, "run_times": ["r²SCAN relaxation of the perfect supercell, in our DFT code (108 atoms): 83 s on 16 vCPUs (AMD EPYC).", "r²SCAN single points at the full cutoff, on the fine mesh with a search for lower electronic states, and on the coarse mesh, in our DFT code, 3 runs (108 atoms): 26 to 43 s each on one H100.", "single points in PBEsol, RPBE, optB86b-vdW, in our DFT code, 3 runs (108 atoms): 10 to 14 s each on one H100.", "relaxations of a reference crystal or molecule in each functional, in our DFT code, 8 runs (1 to 2 atoms): 5 to 22 s each on 8 vCPUs (AMD EPYC, Intel Xeon).", "a search for single sites' forms with the learned potential PET-OMat-S 1.0, which only proposes structures, 2 runs (108 atoms): 49 to 52 s each on 4 vCPUs (AMD EPYC).", "r²SCAN relaxations of one site, in our DFT code, 2 runs (108 atoms): 93 to 279 s each on 8 vCPUs (AMD EPYC 9755)."]}